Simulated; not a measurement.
{"formula": "Hf3IrZn2", "space_group": "P-3m1", "property": "optical response and colour of a metal", "method": {"name": "r²SCAN", "program": "dft", "known_error": "In our tests on 21 metals, its reflectance near 633 nm missed the measured one by 4 percentage points in the median, but by 19 to 28 in copper, TiN and AuAl₂, and in an earlier test by 38 in VN."}, "notes": ["The spectrum is that of independent particles, without local fields or spin–orbit coupling. The free electrons' damping isn't calculated, but taken as 0.1 eV. The transitions between bands are smeared by 0.1 eV, and their lifetimes, which would smooth peaks and dips, are left out.", "A reflectance is a flat surface's at normal incidence, and the colour is that of its mirror reflection in daylight. They and ε are means over polarisations. The film is free-standing and has that mean ε, and the sunlight is AM1.5G. The sphere is far smaller than the wavelength, and a value for a range is a mean over photon energy.", "The lowest plasmon is taken as the first energy at which ε₁ rises through zero with an ε₂ under 2, or under 5 if that zero is sharp. The strongest peak of energy loss can lie far higher. Over 8 eV ε₁ often grazes zero, so the plasmon can be many eV wide, and another zero could have counted. Its energy hasn't been tested against measurement."], "values": {"unscreened_plasma_energy_of_free_electrons_eV": 3.23, "least_unscreened_plasma_energy_over_polarisations_eV": 2.91, "polarisation_of_plasmon_and_onset": "across c", "lowest_plasmon_eV": 17.5, "interband_onset_eV": null, "reflectance_percent": {"450 nm": 49, "550 nm": 54, "633 nm": 55, "650 nm": 56}, "permittivity_at_633_nm": {"ε1": -0.7, "ε2": 22}, "interband_ε2": {"0.5 eV": 45, "0.75 eV": 37, "1 eV": 41, "1.25 eV": 32, "1.5 eV": 30, "2 eV": 22, "3 eV": 12, "5 eV": 12}, "plasmonic_quality_−ε1/ε2_at_633_nm": 0.03, "colour_CIELAB": {"L*": 78, "a*": 0, "b*": 5, "C*": 5}, "sunlight_absorbed_by_an_opaque_piece_percent": 43, "daylight_through_a_10_nm_film_percent": 24, "width_of_hyperbolic_range_eV": 0.0, "absorption_of_a_small_sphere_in_water_um2_per_um3": {"400 to 700 nm": 16, "700 to 1350 nm": 4.5}, "mean_interband_ε2_from_800_to_2500_nm": 36}, "structure": {"cell": {"a": 4.635, "c": 5.666}, "sites": [["Hf", "1a", 0, 0, 0], ["Hf", "2d", "1/3", "2/3", 0.333], ["Ir", "1b", 0, 0, 0.5], ["Zn", "2d", "1/3", "2/3", 0.8357]], "relaxed_in": "r²SCAN", "starting_structure": "a calculated one from the Alexandria database"}, "ground_state": {"method": "r²SCAN", "program": "dft", "energy_above_hull_meV_per_atom": 86, "magnetic_order": "none"}, "notes_on_the_results": {"notes": ["The free electrons' plasma energy is 3.23 eV (3.4 across c and 2.9 along c). The plasmon is given for light polarised across c, where the crystal conducts best. That polarisation's ε₁ first rises through zero at 0.69 eV, but with an ε₂ of 44 that is too damped to count as a plasmon. The lowest zero that is sharp, or has little loss, is the plasmon at 17.50 eV.", "Up to 8 eV, the mean ε₂ of the transitions between bands has a local peak of 14 at 3.9 eV. For light polarised across c, the ε₂ of the transitions between bands is already over 1 at 0.3 eV, the lowest energy that is looked at, so no onset is given. A clear window, in which it stays under 1 just above the plasmon, is looked for only where the plasmon lies under 5 eV.", "At 633 nm, by axis, ε is 1.3 + 20i across c and −4.6 + 25i along c. Depending on the polarisation, it reflects 53% across c and 61% along c, a contrast of 8 points.", "Between 0.5 and 5 eV, a small sphere of it in water absorbs with its most prominent peak at 3.32 eV, where its cross-section for each volume is 28 μm² per μm³ and ε is 0.97 + 9.7i for the polarisation that absorbs most. By 5 eV that cross-section has risen further, to 41. The sphere's plasmon needs ε₁ near −3.5 and a small ε₂.", "From 0.95 eV to 1.53 eV, ε₁ is negative for one polarisation and positive for another, and that is the widest of several such stretches. But to count as hyperbolic it has to be larger in size than ε₂ in both, and no such range is 0.05 eV wide. Within that stretch it comes nearest at 1.08 eV, where ε is −5.1 + 37i across c and 15 + 33i along c."]}, "run_times": {"this_property": ["r²SCAN single point with independent-particle optics (6 atoms, 800 k-points, 113 bands, k·p interpolation between the k-points): 87 s on 4 vCPUs (AMD EPYC)."]}}